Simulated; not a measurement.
{"formula": "Ag2Au5Ga", "space_group": "Pbam", "property": "orbital make-up of the electronic states", "method": {"name": "r²SCAN, with Löwdin's projections of the states", "program": "our DFT code", "known_error": "In our tests on 61 crystals, our DFT code and VASP agreed within 0.05 eV on a centre and 1 point on a share nine times in ten, but another choice of orbitals often changes a share by 10 to 60% of itself, and typically moves a centre by 0.1 eV, or by 0.3 for an early metal's d and 0.7 for a metal's p."}, "notes": ["Our DFT code projects the states on free atoms' orbitals, made orthogonal by Löwdin's method, and our own script averages over energy, so counts and shares are approximate.", "A shell's centre is the mean energy of the middle 80% of its filled states, over all its element's atoms, and its marks are the means around their 10% and 90% points. Its count includes its share of the bonds, so a formally empty shell has one too.", "Energies are from the Fermi level, and states are counted down to −12 eV, or −17 for Ga 4s and Ga 4p. A shell may have gaps between its marks, so its centre is a mean and needn't be a level. Weight in a distant band can pull a mark far out, and the centre too.", "Densities of states are of both spins, and are converged to about 5%, except beside narrow peaks and in dips. Those at the Fermi level are averaged over about 0.1 eV, so beside a steep edge they take in its tail.", "These states are calculated without spin–orbit coupling, which would split Au 5d."], "caution": "Some of these results are doubtful; see the notes after them.", "structure": {"cell": {"a": 5.662, "b": 11.225, "c": 4.353}, "sites": [["Ag", "4g", 0.1832, 0.1432, 0], ["Au", "2b", 0, 0, 0.5], ["Au", "4g", 0.1911, 0.3983, 0], ["Au", "4h", 0.047, 0.7378, 0.5], ["Ga", "2d", 0, 0.5, 0.5]], "relaxed_in": "r²SCAN", "starting_structure": "a calculated one from the Alexandria database"}, "values": {"filled_shells": {"Ag 4d": {"electrons_per_atom": 9.9, "centre_eV": -4.67, "lower_mark_eV": -6.3, "upper_mark_eV": -3.0}, "Au 5d": {"electrons_per_atom": 9.7, "centre_eV": -4.54, "lower_mark_eV": -6.3, "upper_mark_eV": -2.8}, "Ga 4s": {"electrons_per_atom": 1.4, "centre_eV": -6.82, "lower_mark_eV": -9.5, "upper_mark_eV": -1.0}, "Ga 4p": {"electrons_per_atom": 2.5, "centre_eV": -4.34, "lower_mark_eV": -7.3, "upper_mark_eV": -0.6}}, "states_at_the_fermi_level_per_eV_per_atom": 0.28, "mean_states_per_eV_per_atom_in_ranges_from_the_fermi_level": {"−1.5 to 0 eV": 0.28, "−0.3 to 0 eV": 0.26, "0 to 0.3 eV": 0.27, "0 to 1.5 eV": 0.26}, "shares_at_the_fermi_level_percent": {"Ga 4p": 20, "Au 5d": 19, "Ga 4s": 6, "Ag 4d": 5, "the rest": 51}, "states_at_the_fermi_level_per_eV_per_atom_of_its_element": {"Ag 4d": 0.051, "Au 5d": 0.083, "Ga 4s": 0.13, "Ga 4p": 0.44}}, "ground_state": {"method": "r²SCAN", "program": "our DFT code", "energy_above_hull_meV_per_atom": 28, "magnetic_order": "none"}, "notes_on_the_results": {"notes": ["Within 1.5 eV of the Fermi level the density of states, per eV and atom and averaged over about 0.1 eV, is highest (0.32) at −0.60 eV. Within 1.5 eV of the Fermi level it is lowest (0.24) at +1.20 eV.", "The rest of the states lies in shells that aren't named, such as most elements' outer s, or in no orbital, as between the atoms. At the Fermi level it is so large that the named shells are a poor description. Most metals' empty p shells aren't projected on, so their neighbours' counts and shares take in part of that weight."]}, "run_times": {"this_property": ["Our DFT code, r²SCAN single point with density of states (16 atoms, 224 k-points, 1,080-point k-mesh for the density of states): 93 s on 16 vCPUs (Intel Xeon)."]}}